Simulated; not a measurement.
{"formula": "Y5In2Te2", "space_group": "Cmce", "property": "magnetic ground state among collinear orders", "method": {"name": "r²SCAN+rVV10", "program": "dft", "known_error": "On metals with no moment on V to Ni or in an f shell in our tests, it told rightly whether a magnet has a net moment or is an antiferromagnet in 4 of 7, gave moments to 7 of 18 that have no magnetic order, and made weak magnets' moments several times too large. Its competing phases and elements may have used any of our builds. Put on one zero, their energies agreed within 0.13 meV per atom in nine of ten, but about one magnetic run in fifty ended in another state."}, "notes": ["The moments are spins alone, and a site's is that within a sphere whose radius is about 0.4 of its atom's shortest bond.", "A label such as Y1 counts that element's sites, in the structure's order.", "The values with spin–orbit coupling rest on a further run, with no atom moved and the spins started along c. All the others leave it out.", "The polarisation is averaged over about 0.1 eV.", "r²SCAN+rVV10 can give a metal moments that are too large, or that the real one lacks, and can choose the wrong order."], "caution": "Some of these results are doubtful; see the notes after them.", "structure": {"cell": {"a": 15.413, "b": 8.122, "c": 8.115}, "sites": [["Y", "4a", 0, 0, 0], ["Y", "16g", 0.1346, 0.1686, 0.3318], ["In", "8f", 0, 0.1286, 0.6277], ["Te", "8d", 0.2037, 0, 0]], "relaxed_in": "r²SCAN+rVV10", "starting_structure": "a calculated one from the Alexandria database"}, "values": {"magnetic_order": "ferromagnetic", "kind_of_order_is_decided_in_this_method": true, "net_moment_μB_per_formula_unit": 3.0, "magnetisation_T": 0.14, "site_moments_μB": {"Y1": 0.33, "Y2": 0.27, "In": -0.03}, "spin_polarisation_at_fermi_level_percent": 92, "with_spin_orbit": {"sizes_of_spin_moments_μB": {"Y": 0.28}, "net_spin_moment_μB_per_formula_unit": 3.0}, "without_it_on_the_same_k_points": {"sizes_of_spin_moments_μB": {"Y": 0.28}, "net_spin_moment_μB_per_formula_unit": 3.0}, "list_of_orders": [{"order": "parallel spins", "energy_meV_per_magnetic_atom": 0}, {"order": "spins opposed in half of the Y1–Y2 pairs at 3.66 Å and all of the Y1–Y1 pairs at 5.74 Å (0.2 μB on Y)", "energy_meV_per_magnetic_atom": 18.4}, {"order": "spins opposed in none of the Y1–Y2 pairs at 3.66 Å and half of the Y1–Y1 pairs at 5.74 Å (0.2 μB on only 3/5 of the Y)", "energy_meV_per_magnetic_atom": 24}]}, "ground_state": {"method": "r²SCAN+rVV10", "program": "dft", "energy_above_hull_meV_per_atom": 0}, "notes_on_the_results": {"notes": ["By their coarse meshes of k-points, the list's energies can be several meV off.", "The pairs that Te bridges at over 140° are Y–Te–Y at 5.95 Å (142°) and 6.04 Å (141 to 144°).", "This is the lowest state found from 12 collinear starts. The list's distances and energies, per Y, are from rougher runs with fewer k-points, on the structure relaxed from parallel spins. With the two compared states relaxed and with the full k-points, the best other state lies 18.1 meV per Y higher. The list leaves out further states, from +30 up.", "The minority spin has a gap of 0.53 eV, with the Fermi level within 0.05 eV of its upper edge."]}}